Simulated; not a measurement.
{"material": "amorphous SiO₂/largely crystalline HfO₂ with an oxide layer of 75% Mo and 25% Gd", "family": "dipole layers between amorphous silica and largely crystalline hafnia", "design": {"dopant": "Mo", "codopant": "Gd", "share": 25}, "added_cations_1e14_per_cm2": {"Gd": 1.81, "Mo": 5.44}, "method": "Learned potentials made this structure. NEP89 quenched the two films, and PET-MAD relaxed them, and then, with every mass set to 25 u, melted the middle of the stack at 5000 K, held it at 3200 K for 4.5 ps, cooled it to 1400 K in 9 ps and then to 100 K, and relaxed it. r²SCAN in VASP at 420 eV (PAW, Γ point, dipole correction) then relaxed it for up to 12 steps, towards 0.12 eV/Å. Atoms tagged 0 stayed where the potentials put them, and those tagged 2 moved as one body. A threshold shift is the vacuum step of a blank, which is the same stack with a layer of HfO₂, less this stack's. The learned potential is poor for open 4f shells, so it melted Y in place of Gd, and only the DFT relaxation tells the two apart. There Gd is trivalent, with its 4f electrons held in the core, so their levels are left out of the gap. Our DFT code has no PAW file of Eu, Gd or Yb with 4f in the core, so VASP calculated these cells. The undoped ones are our DFT code's.", "check_against_measurements": "This method missed its check: for six elements, differences between mean shifts were 0.32 V off, where 0.25 was allowed and predicting no change gives 0.44. That supports a large change's direction, and not its size. The other quantities are unchecked. Measured with Gd alone, in other stacks: about −0.35 V from a cap of unknown dose, though +0.11 V without the gate's silicon overlayer (Caraveo-Frescas et al., Applied Physics Letters, 2012). No measured shift was compared for Mo.", "limits": "There is no silicon channel, gate metal or fixed charge, and the layer was put at the interface by hand. The potentials have no explicit long-range electrostatics. PET-MAD's energies favour large dipoles more than r²SCAN's do, so it probably exaggerates differences between layers. The slab's free faces can set its gap. The melt's height is fixed by an assumed volume for each oxide, which the added thickness mostly repeats.", "note": "This is one small glass. Its step scatters from glass to glass by 0.6 to 1.2 V, depending on the layer, so only the mean of many is a prediction. A state's shares are of its weight inside VASP's PAW spheres, and another division would give other shares.", "zero_of_the_shifts": "The blank only adds HfO₂ to HfO₂, which should shift nothing, yet its vacuum step lies 0.26 ± 0.05 V from that of the stack with no layer, for an unknown cause. So the zero of these shifts is unsure by about that much, and those from the blank were mostly more negative than the measured ones.", "threshold_shift_of_all_cells_V": {"mean": -0.372, "standard_error": 0.076, "cells": 127, "mean_from_the_stack_with_no_layer": -0.111}, "r2SCAN": {"vacuum_step_hafnia_less_silica_eV": -1.258, "slab_gap_eV": 2.195, "highest_filled_state_shares": {"Si": 0.0, "O": 0.95, "Hf": 0.05, "Gd": 0.0, "Mo": 0.0}, "lowest_empty_state_shares": {"Si": 0.01, "O": 0.24, "Hf": 0.0, "Gd": 0.0, "Mo": 0.75}, "threshold_shift_V": -0.436, "largest_force_left_eV_per_angstrom": 0.099, "dopants": {"Gd": {"effective_coordination_number": 5.88, "oxygen_bond_angstrom": 2.279, "share_of_its_oxygens_on_Si": 0.33, "share_of_its_oxygens_on_Hf": 0.33}, "Mo": {"effective_coordination_number": 3.93, "oxygen_bond_angstrom": 1.781, "share_of_its_oxygens_on_Si": 0.29, "share_of_its_oxygens_on_Hf": 0.17}}, "Si_O_Si_bridges": 42, "oxygens_on_one_Si": 12, "O_O_bonds": 0}, "structure_from_the_learned_potentials": {"cell_angstrom": [10.5, 10.5, 31.0], "elements": "Si O O O O O Si O O O O O Si Si O Si O O O Si O O O Si O Si Si Si O O Si Si O Si Si Si O O O Si Si O Si O O Si O O O O O Si O Si O O O O Si O Si O Si O O O O O O O O O O O O O O O Hf Hf O O O O O Hf Hf Hf Hf O O O O O O O Hf O Hf Hf O Hf O Hf Hf O O O O O Hf O O O O O O Hf O O O Hf O O Hf Hf O Hf O O Hf O Hf Hf O Hf O O O O O O Hf Hf Gd O Gd O Mo Mo O O O O O O Mo O O O O O Mo O O O Mo O O O O O Mo", "tags": "11011111001111111000010010000111011000100000100000101010101000101110011111122212122121211121221121222221222111211212211212111112221221221112221111111111111111111111111111111", "positions_angstrom": [[0.69, 5.81, 14.69], [5.756, 6.964, 16.368], [5.498, 1.942, 8.061], [5.807, 7.813, 11.904], [8.914, 2.173, 12.759], [3.698, 7.878, 10.179], [2.585, 6.801, 9.723], [9.72, 6.126, 14.023], [8.62, 5.064, 6.961], [3.021, 6.167, 8.267], [7.329, 0.27, 11.753], [9.448, 4.338, 11.443], [4.994, 8.61, 10.792], [10.041, 2.86, 11.811], [4.476, 5.928, 12.922], [8.259, 6.243, 14.742], [6.783, 5.287, 11.703], [2.45, 4.68, 6.058], [6.457, 4.384, 8.29], [3.416, 8.642, 6.522], [3.221, 0.674, 7.701], [8.199, 5.589, 9.562], [1.993, 8.897, 7.318], [6.089, 3.212, 7.238], [6.502, 3.566, 19.907], [8.752, 9.887, 7.583], [2.376, 6.126, 6.752], [6.188, 8.374, 8.073], [5.011, 3.895, 6.235], [3.672, 1.603, 10.144], [3.013, 5.358, 12.498], [4.039, 1.01, 11.6], [9.232, 0.253, 6.283], [7.953, 4.595, 10.828], [10.342, 7.167, 18.548], [0.744, 7.982, 7.844], [3.233, 3.182, 8.053], [9.786, 8.64, 7.755], [1.152, 7.533, 9.384], [7.53, 5.58, 8.077], [8.826, 3.444, 6.862], [0.48, 1.343, 7.901], [0.002, 1.269, 6.341], [3.533, 9.895, 5.492], [2.552, 5.752, 10.97], [3.462, 3.5, 6.454], [7.404, 2.807, 6.391], [4.726, 8.61, 7.455], [8.807, 0.345, 8.902], [3.287, 2.171, 5.547], [7.004, 6.641, 13.818], [3.953, 1.818, 8.602], [0.829, 2.91, 12.748], [2.821, 0.724, 6.094], [1.834, 5.77, 13.522], [9.991, 2.781, 5.934], [7.386, 3.008, 10.796], [9.069, 2.975, 8.404], [5.998, 6.39, 12.604], [6.768, 6.92, 7.655], [9.789, 1.638, 8.961], [0.836, 6.633, 6.914], [2.316, 2.604, 13.27], [7.237, 9.408, 7.409], [4.482, 9.989, 11.437], [10.301, 1.97, 10.464], [7.248, 8.88, 18.066], [3.229, 7.18, 5.841], [1.272, 0.677, 5.58], [10.207, 5.797, 17.814], [1.184, 0.158, 19.622], [6.098, 8.758, 9.62], [8.972, 5.415, 21.776], [8.947, 1.867, 21.82], [0.969, 1.844, 21.524], [10.043, 5.377, 25.459], [1.986, 5.383, 25.498], [7.554, 3.634, 23.69], [2.467, 1.881, 20.063], [0.838, 0.127, 25.079], [8.948, 8.908, 21.771], [10.08, 3.626, 23.502], [1.987, 8.876, 25.499], [3.661, 5.315, 21.794], [4.788, 5.389, 25.44], [10.352, 0.121, 21.314], [3.418, 8.881, 23.964], [10.385, 3.632, 21.297], [2.55, 5.285, 20.063], [3.685, 8.923, 21.815], [4.789, 1.888, 25.442], [1.003, 8.864, 21.434], [10.08, 7.128, 23.502], [4.829, 7.133, 23.482], [1.234, 10.149, 15.976], [6.525, 0.221, 19.899], [8.671, 5.384, 23.986], [6.812, 2.044, 14.199], [8.67, 1.884, 23.986], [0.838, 7.129, 25.081], [7.556, 7.136, 23.691], [6.079, 0.137, 25.074], [4.788, 8.886, 25.438], [2.546, 8.916, 20.0], [0.84, 3.628, 25.081], [2.3, 0.129, 23.681], [4.828, 3.632, 23.486], [3.704, 0.135, 19.881], [5.297, 3.976, 16.052], [1.023, 5.418, 21.51], [6.08, 3.635, 25.074], [6.222, 1.881, 21.743], [7.428, 5.34, 18.116], [7.228, 5.386, 25.503], [3.666, 1.866, 21.81], [2.302, 3.632, 23.684], [10.043, 8.885, 25.458], [7.589, 8.942, 20.114], [6.188, 8.918, 21.613], [1.99, 1.878, 25.498], [4.627, 5.475, 18.314], [6.08, 7.136, 25.071], [3.723, 3.56, 19.891], [1.16, 7.061, 19.577], [5.091, 7.142, 21.396], [7.598, 5.312, 20.209], [9.162, 7.231, 19.76], [3.419, 1.881, 23.967], [7.23, 1.888, 25.508], [7.552, 0.138, 23.692], [5.063, 3.591, 21.399], [7.228, 8.888, 25.504], [3.418, 5.384, 23.966], [5.063, 0.146, 21.388], [2.3, 7.131, 23.679], [8.67, 8.887, 23.985], [6.175, 5.338, 21.667], [9.003, 3.591, 19.782], [1.261, 3.626, 19.78], [4.827, 0.134, 23.485], [10.048, 1.878, 25.455], [10.078, 0.125, 23.499], [10.4, 7.134, 21.443], [7.635, 1.898, 20.27], [10.412, 0.214, 17.724], [2.699, 8.673, 17.902], [9.202, 4.135, 17.111], [1.152, 7.073, 15.645], [5.87, 5.467, 17.147], [7.632, 9.068, 16.329], [8.475, 7.54, 15.727], [0.137, 2.427, 17.095], [2.37, 4.507, 17.34], [8.729, 10.452, 16.272], [10.378, 8.556, 17.79], [9.049, 0.237, 19.716], [6.239, 2.393, 15.901], [3.41, 8.668, 15.187], [3.229, 3.758, 12.616], [3.63, 7.145, 20.011], [6.615, 7.118, 20.005], [2.543, 1.916, 17.798], [2.082, 8.612, 16.211], [0.494, 4.426, 15.512], [2.446, 2.596, 14.905], [2.828, 1.189, 12.651], [7.129, 1.836, 12.271], [6.335, 9.498, 15.349], [7.866, 4.914, 15.56], [5.27, 1.917, 12.133], [7.508, 2.435, 17.14], [5.13, 1.231, 16.356], [1.828, 3.054, 16.632]]}, "structure_after_r2SCAN": {"cell_angstrom": [10.5, 10.5, 31.0], "elements": "Si O O O O O Si O O O O O Si Si O Si O O O Si O O O Si O Si Si Si O O Si Si O Si Si Si O O O Si Si O Si O O Si O O O O O Si O Si O O O O Si O Si O Si O O O O O O O O O O O O O O O Hf Hf O O O O O Hf Hf Hf Hf O O O O O O O Hf O Hf Hf O Hf O Hf Hf O O O O O Hf O O O O O O Hf O O O Hf O O Hf Hf O Hf O O Hf O Hf Hf O Hf O O O O O O Hf Hf Gd O Gd O Mo Mo O O O O O O Mo O O O O O Mo O O O Mo O O O O O Mo", "tags": "11011111001111111000010010000111011000100000100000101010101000101110011111122212122121211121221121222221222111211212211212111112221221221112221111111111111111111111111111111", "positions_angstrom": [[0.731, 5.834, 14.594], [5.685, 6.764, 15.998], [5.498, 1.942, 8.061], [5.711, 7.698, 11.825], [8.93, 2.129, 12.788], [3.667, 7.985, 10.09], [2.596, 6.852, 9.698], [9.758, 6.083, 13.923], [8.62, 5.064, 6.961], [3.021, 6.167, 8.267], [7.344, 0.186, 11.778], [9.419, 4.295, 11.454], [4.982, 8.617, 10.763], [10.038, 2.827, 11.829], [4.508, 5.815, 12.969], [8.294, 6.194, 14.622], [6.694, 5.169, 11.604], [2.45, 4.68, 6.058], [6.457, 4.384, 8.29], [3.416, 8.642, 6.522], [3.221, 0.674, 7.701], [8.203, 5.547, 9.56], [1.993, 8.897, 7.318], [6.089, 3.212, 7.238], [6.432, 3.659, 19.663], [8.752, 9.887, 7.583], [2.376, 6.126, 6.752], [6.188, 8.374, 8.073], [5.011, 3.895, 6.235], [3.721, 1.576, 10.146], [3.055, 5.331, 12.436], [4.074, 1.0, 11.612], [9.232, 0.253, 6.283], [7.932, 4.515, 10.799], [10.274, 7.272, 18.32], [0.744, 7.982, 7.844], [3.233, 3.182, 8.053], [9.786, 8.64, 7.755], [1.141, 7.541, 9.383], [7.53, 5.58, 8.077], [8.826, 3.444, 6.862], [0.48, 1.343, 7.901], [0.002, 1.269, 6.341], [3.533, 9.895, 5.492], [2.643, 5.816, 10.936], [3.462, 3.5, 6.454], [7.404, 2.807, 6.391], [4.726, 8.61, 7.455], [8.807, 0.345, 8.902], [3.287, 2.171, 5.547], [7.102, 6.576, 13.626], [3.953, 1.818, 8.602], [0.826, 2.881, 12.765], [2.821, 0.724, 6.094], [1.872, 5.741, 13.443], [9.991, 2.781, 5.934], [7.414, 2.908, 10.81], [9.069, 2.975, 8.404], [5.986, 6.301, 12.53], [6.768, 6.92, 7.655], [9.789, 1.638, 8.961], [0.836, 6.633, 6.914], [2.345, 2.611, 13.204], [7.237, 9.408, 7.409], [4.532, 9.983, 11.463], [10.3, 1.957, 10.468], [7.137, 8.87, 17.835], [3.229, 7.18, 5.841], [1.272, 0.677, 5.58], [10.211, 5.907, 17.573], [1.096, 0.235, 19.39], [6.11, 8.765, 9.617], [8.896, 5.492, 21.535], [8.851, 1.939, 21.53], [0.877, 1.906, 21.29], [9.962, 5.442, 25.186], [1.905, 5.448, 25.225], [7.473, 3.7, 23.417], [2.393, 1.94, 19.854], [0.757, 0.193, 24.806], [8.858, 8.967, 21.523], [9.999, 3.692, 23.229], [1.906, 8.942, 25.226], [3.58, 5.39, 21.53], [4.706, 5.454, 25.167], [10.265, 0.192, 21.066], [3.337, 8.947, 23.691], [10.309, 3.695, 21.056], [2.466, 5.344, 19.797], [3.603, 8.97, 21.556], [4.708, 1.953, 25.169], [0.912, 8.942, 21.199], [9.999, 7.194, 23.229], [4.748, 7.199, 23.209], [1.134, 10.246, 15.738], [6.444, 0.27, 19.638], [8.59, 5.45, 23.713], [6.865, 1.871, 14.272], [8.589, 1.95, 23.713], [0.757, 7.195, 24.808], [7.475, 7.202, 23.418], [5.998, 0.202, 24.801], [4.706, 8.951, 25.165], [2.457, 8.985, 19.774], [0.758, 3.694, 24.808], [2.219, 0.194, 23.408], [4.747, 3.697, 23.213], [3.61, 0.196, 19.662], [5.392, 3.692, 16.092], [0.935, 5.491, 21.228], [5.999, 3.701, 24.8], [6.135, 1.947, 21.432], [7.452, 5.465, 17.929], [7.146, 5.452, 25.23], [3.592, 1.934, 21.564], [2.221, 3.697, 23.411], [9.962, 8.95, 25.185], [7.497, 9.006, 19.891], [6.093, 8.989, 21.359], [1.908, 1.943, 25.225], [4.714, 5.501, 18.15], [5.999, 7.202, 24.798], [3.634, 3.63, 19.668], [1.083, 7.182, 19.35], [4.992, 7.203, 21.138], [7.509, 5.392, 20.013], [9.089, 7.313, 19.52], [3.338, 1.946, 23.694], [7.149, 1.953, 25.235], [7.471, 0.203, 23.419], [4.99, 3.663, 21.144], [7.146, 8.953, 25.231], [3.337, 5.449, 23.693], [4.991, 0.214, 21.128], [2.218, 7.197, 23.406], [8.589, 8.952, 23.712], [6.083, 5.404, 21.438], [8.943, 3.689, 19.539], [1.175, 3.67, 19.554], [4.746, 0.2, 23.212], [9.966, 1.944, 25.182], [9.997, 0.19, 23.226], [10.327, 7.209, 21.197], [7.543, 1.962, 19.957], [10.256, 0.312, 17.49], [2.633, 8.785, 17.679], [9.245, 4.145, 17.072], [1.157, 7.147, 15.477], [5.908, 5.378, 16.945], [7.547, 9.029, 16.106], [8.465, 7.518, 15.578], [0.236, 2.481, 16.957], [2.406, 4.634, 17.304], [8.528, 10.513, 16.005], [10.283, 8.642, 17.53], [8.954, 0.264, 19.481], [6.371, 2.144, 16.018], [3.351, 8.81, 14.953], [3.203, 3.724, 12.414], [3.538, 7.203, 19.75], [6.544, 7.182, 19.803], [2.633, 2.011, 17.647], [2.027, 8.736, 15.988], [0.576, 4.457, 15.434], [2.585, 2.72, 14.818], [2.839, 1.172, 12.636], [7.153, 1.751, 12.314], [6.236, 9.316, 15.09], [7.872, 4.873, 15.45], [5.299, 1.903, 12.18], [7.621, 2.3, 17.312], [5.311, 0.946, 16.512], [1.907, 3.175, 16.524]]}, "run_times": ["melt and quench of 2 cells with the learned potential PET-MAD, 64 runs (173 atoms): 2,677 to 6,083 s each on 4 vCPUs (AMD EPYC, Intel Xeon).", "r²SCAN relaxation in VASP, 128 runs (173 atoms): 1,698 to 10,120 s each on 16 vCPUs (AMD EPYC, Intel Xeon).", "HSE06 single point in VASP, 4 runs (173 atoms): 1,449 to 2,208 s each on 16 vCPUs (AMD EPYC, Intel Xeon)."]}